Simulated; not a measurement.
{"formula": "Y2CuGe", "space_group": "Amm2", "property": "orbital make-up of the electronic states", "method": {"name": "r²SCAN, with Löwdin's projections of the states", "program": "our DFT code", "known_error": "In our tests on 61 crystals, our DFT code and VASP agreed within 0.05 eV on a centre and 1 point on a share nine times in ten, but another choice of orbitals often changes a share by 10 to 60% of itself, and typically moves a centre by 0.1 eV, or by 0.3 for an early metal's d and 0.7 for a metal's p."}, "notes": ["Our DFT code projects the states on free atoms' orbitals, made orthogonal by Löwdin's method, and our own script averages over energy, so counts and shares are approximate.", "A shell's centre is the mean energy of the middle 80% of its filled states, over all its element's atoms, and its marks are the means around their 10% and 90% points. Its count includes its share of the bonds, so a formally empty shell has one too.", "Energies are from the Fermi level, and states are counted down to −12 eV, or −17 for Y 4d, Ge 4s and Ge 4p. A shell may have gaps between its marks, so its centre is a mean and needn't be a level. Weight in a distant band can pull a mark far out, and the centre too.", "Densities of states are of both spins, and are converged to about 5%, except beside narrow peaks and in dips. Those at the Fermi level are averaged over about 0.1 eV, so beside a steep edge they take in its tail.", "The rest of the states lies in shells that aren't named, such as most elements' outer s, or in no orbital, as between the atoms. Most metals' empty p shells aren't projected on, so their neighbours' counts and shares take in part of that weight.", "The d shell of Y is wide enough to take in part of the neighbours' states, so its weight in the filled states and at the Fermi level can be too high."], "values": {"filled_shells": {"Y 4d": {"electrons_per_atom": 2.0, "centre_eV": -1.95, "lower_mark_eV": -5.7, "upper_mark_eV": -0.4}, "Cu 3d": {"electrons_per_atom": 9.7, "centre_eV": -3.29, "lower_mark_eV": -3.7, "upper_mark_eV": -2.7}, "Ge 4s": {"electrons_per_atom": 1.4, "centre_eV": -8.64, "lower_mark_eV": -9.2, "upper_mark_eV": -5.6}, "Ge 4p": {"electrons_per_atom": 3.4, "centre_eV": -2.29, "lower_mark_eV": -4.4, "upper_mark_eV": -0.7}}, "states_at_the_fermi_level_per_eV_per_atom": 0.5, "mean_states_per_eV_per_atom_in_ranges_from_the_fermi_level": {"−1.5 to 0 eV": 0.68, "−0.3 to 0 eV": 0.45, "0 to 0.3 eV": 0.95, "0 to 1.5 eV": 0.69}, "shares_at_the_fermi_level_percent": {"Y 4d": 71, "Ge 4p": 6, "Cu 3d": 4, "the rest": 19}, "states_at_the_fermi_level_per_eV_per_atom_of_its_element": {"Y 4d": 0.71, "Cu 3d": 0.088, "Ge 4s": 0.008, "Ge 4p": 0.12}}, "structure": {"cell": {"a": 4.126, "b": 4.073, "c": 10.747}, "sites": [["Y", "2a", 0, 0, 0], ["Y", "2b", 0.5, 0, 0.2764], ["Cu", "2a", 0, 0, 0.7108], ["Ge", "2b", 0.5, 0, 0.5635]], "relaxed_in": "r²SCAN", "starting_structure": "a calculated one from the Open Quantum Materials Database"}, "ground_state": {"method": "r²SCAN", "program": "our DFT code", "energy_above_hull_meV_per_atom": 37, "magnetic_order": "none"}, "notes_on_the_results": {"notes": ["Within 1.5 eV of the Fermi level the density of states, per eV and atom and averaged over about 0.1 eV, is highest (1.16) at +0.25 eV. It stays above half of that from +0.03 to +0.68 eV. Within 1.5 eV of the Fermi level it is lowest (0.44) at the upper end of that range."]}, "run_times": {"this_property": ["Our DFT code, r²SCAN single point with density of states (4 atoms, 9×9×9 k-mesh, 4,624-point k-mesh for the density of states): 23 s on 16 vCPUs (AMD EPYC)."]}}